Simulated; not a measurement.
{"formula": "Sr3Se2I2", "space_group": "C2/m", "property": "spin–orbit splittings at the band edges", "method": {"name": "r²SCAN with spin–orbit coupling", "program": "dft", "known_error": "In our tests on 11 semiconductors with no atom heavier than tellurium, r²SCAN's split-off energies were typically 5% under the measured ones (in Carrier and Wei, arXiv:cond-mat/0403409), while its gaps are usually too narrow, and its spin splittings have had only one test against measurement (Sakano et al., arXiv:1205.3005)."}, "notes": ["The bands, and so the gap, were made self-consistent with spin–orbit coupling, with no atom moved.", "The crystal has an inversion, which with time reversal keeps every level twofold, so no band's spins are split.", "Coordinates of k are in the reciprocal axes of the conventional cell.", "The remaining notes are on the crystal's structure and ground state.", "The gap in r²SCAN+rVV10 is typically 20 to 30% too narrow, by our tests.", "With spin–orbit coupling a gap in r²SCAN+rVV10 is usually too narrow, so it needn't be nearer the real one than the gap without."], "structure": {"cell": {"a": 14.841, "b": 4.422, "c": 8.124, "beta": 98.16}, "sites": [["Sr", "2a", 0, 0, 0], ["Sr", "4i", 0.2373, 0, 0.7697], ["Se", "4i", 0.3713, 0, 0.0935], ["I", "4i", 0.1249, 0, 0.3813]], "relaxed_in": "r²SCAN+rVV10", "starting_structure": "a calculated one from the Alexandria database"}, "values": {"r²SCAN_gap_without_the_coupling_eV": 3.15, "r²SCAN_gap_with_the_coupling_eV": 3.03, "valence_top_at": "Γ", "conduction_bottom_at": "zone-boundary point k = (1, 0, 0)", "valence_spin_splitting_meV": 0, "valence_spin_splitting_coefficient_α_eV_Å": 0, "conduction_spin_splitting_meV": 0, "conduction_spin_splitting_coefficient_α_eV_Å": 0}, "ground_state": {"method": "r²SCAN+rVV10", "program": "dft", "energy_above_hull_meV_per_atom": 61, "magnetic_order": "none"}, "notes_on_the_results": {"notes": ["Without the coupling, the valence edge at Γ has three levels within 245 meV. With it, the second pair of levels there lies 117 meV lower than the first, and the third 542 meV lower. The closest fit to one threefold level has a split-off energy of 448 meV. That doesn't count as a value, since without the coupling another level lies 573 meV lower, and the coupling here may be strong enough to mingle the two.", "Without the coupling, the conduction edge isn't a threefold level that lies clear of the other bands, so it gets no split-off energy."]}, "run_times": {"this_property": ["r²SCAN single point, 2 runs (7 atoms): 6 s (36 k-points) and 16 s (162 k-points) on 4 vCPUs (Intel Xeon).", "r²SCAN single point with band energies, 2 runs (7 atoms, 36 k-points): 10 s (bands at 21 k-points) and 17 s (bands at 86 k-points) on 4 vCPUs (Intel Xeon).", "r²SCAN+SOC single point with band energies (7 atoms, 36 k-points, with a search for the band edges over many further k-points): 10 s on 16 vCPUs (AMD EPYC).", "Together these used 5.9 vCPU-minutes."]}}